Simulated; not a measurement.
{"formula": "Y2AlSi2", "space_group": "Immm", "property": "surface energy and work function", "of": {"face": "(0 1 1)", "termination": "half a plane of Al, with YSi at 1.38 Å beneath it as cut"}, "method": {"name": "r²SCAN on a slab", "program": "dft", "known_error": "In our r²SCAN tests, work functions were 0.2 eV too low on average and up to 0.7 (37 faces of 16 crystals), and five elements' mean surface energies within 21% of measurement; compounds' are untested."}, "notes": ["The surface stress is rough: in our test on one face of a metal, it went from 0.8 to 1.9 N/m with the mesh and the thickness.", "The cut leaves half of one plane on each side, and a face that ends in a whole plane can have very different values.", "The cut breaks 18.8 Y–Al (3.26 to 3.39 Å), 9.4 Al–Si (2.63 Å), 9.4 Y–Si (3.03 Å) and 9.4 Y–Y (3.57 Å) bonds per nm², for the two new faces together.", "The slab is bare and stoichiometric. A learned potential (PET-OMat) chose its cut and starting positions, from which r²SCAN relaxed it. A reconstruction may have been missed, and no other thickness was tried."], "values": {"surface_energy_J_per_m2": 1.24, "work_function_eV": 3.83, "tensile_surface_stress_averaged_over_directions_N_per_m": 0.8, "outer_atoms_move_out_from_slab_middle_A": {"Al": -0.33}}, "structure": {"cell": {"a": 4.082, "b": 5.698, "c": 8.751}, "sites": [["Y", "4i", 0, 0, 0.2899], ["Al", "2b", 0, 0.5, 0.5], ["Si", "4g", 0, 0.2899, 0]], "relaxed_in": "r²SCAN", "starting_structure": "a measured one from the Crystallography Open Database", "slab": {"atoms": 30, "thickness_A": 14.3, "surface_cell": {"a": 5.61, "b": 8.05, "gamma": 70.9}}}, "ground_state": {"method": "r²SCAN", "program": "dft", "energy_above_hull_meV_per_atom": 0, "magnetic_order": "none"}, "notes_on_the_results": {"notes": ["Another cut of this face gives 1.22 J/m²."]}, "run_times": {"this_property": ["The learned potential PET-OMat, first guess at the structure, which DFT may not use (5 atoms): 7 s on 4 vCPUs (AMD EPYC).", "The learned potential PET-OMat, screening and relaxations of candidate slabs, 3 runs (at most 112 atoms): from 19 s (1 face) to 95 s (12 faces) on 16 vCPUs (AMD EPYC), summing to 2.3 min.", "r²SCAN relaxation in a fixed cell, 4 runs (cell with vacuum): from 40 s (15 atoms, 81 k-points, 4 steps) to 3.6 min (30 atoms, 35 k-points, 5 steps) on 16 vCPUs, summing to 8.6 min.", "r²SCAN single point, 6 runs: from 6 s (5 atoms, 14×14×14 k-mesh) to 43 s (30 atoms, 70 k-points, cell with vacuum) on 16 vCPUs, summing to 2.9 min.", "r²SCAN single point, 2 runs (5 atoms): 67 s (2,030 k-points) and 75 s (2,100 k-points) on 4 vCPUs (Intel Xeon).", "Together these used 3.8 vCPU-hours.", "These runs were for 4 cuts of its faces together."]}}